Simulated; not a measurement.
{"step": "Al(CH2CHCH2)Cl2* → Al(CH2CHCH2)Cl* + Cl*", "face": "NiAl(110)", "about": "Part of a network of reactions for the thermal atomic layer deposition of NiAl on itself. The slab was cut from the crystal at rev-vdW-DF2's lattice (a = 2.881 Å), and is 6.2 Å thick, with its lowest 50% of atoms held and Al and Ni outermost. In rev-vdW-DF2 it had the lowest surface energy of 8 endings of 5 low-index faces that aren't polar, each in its smallest cell, at chemical potentials midway between those of the film's equilibria with its two neighbouring solids. In rev-vdW-DF2's tests of this slab with Cl, CO and an adatom, a finer k-mesh than the energies' moved an energy of adsorption by up to 0.02 eV (1.2%), a wider cell (where the site was the same) by 0.01 eV (1.1%), and more held layers by 0.04 eV (2.9%), where the percentages are of those energies' mean size.", "method": "Plane-wave PAW DFT in our DFT code. rev-vdW-DF2 made the structures and vibrations, from starts that learned potentials proposed, and r²SCAN+rVV10, optB88-vdW and RPBE are single points on those structures. optB88-vdW is close kin to rev-vdW-DF2, so their agreement shows little, and RPBE has no dispersion, so it binds large fragments too weakly. A star marks what is adsorbed. Each fragment is alone in its cell on a clean face, where a film that grows is crowded and rough. Energies are electronic, with no zero-point energy unless they say so. The slab is Al32Ni32, with its lowest 32 atoms held, in a cell of 0.94 nm² by 22.5 Å, with a dipole correction. Its k-mesh is 2×2 shifted for structures and 3×3 for energies, which are extrapolated from a Gaussian smearing of 0.2 eV. Each energy had a search for lower electronic states. rev-vdW-DF2's also tested for a magnet, and the other methods have spin only where it found one. Wavenumbers are with the slab held still, so by the reduced mass the stretch of a bond to one of its atoms is too low, by up to about half where that atom is much the lighter. Reactants and products are each at their lowest found, and apart, from runs that aren't among those timed here. Free molecules and solids were relaxed in rev-vdW-DF2 too, in cells and meshes of their own, and each method has one cutoff for them and the slab. Atoms count as bonded within 1.22 times the sum of their covalent radii plus 0.1 Å, and hollows of different stacking aren't told apart.", "search": "The learned potential PET-MAD began 18 scans and 40 guesses with the bonds half made, and refined the lowest, which it also tried at 24 other places. Another learned potential climbed from 32 copies of the lowest tops. DFT tried 4 of the lowest paths, and a lower one may exist. Moves between sites and conformers are taken to be faster than the step. One calculator jumped between all these structures, which is the likely cause of any warning on its trajectory's energy.", "known_errors": ["Against 15 barriers of small molecules on Ru, Rh, Ir and NiAl, derived from measurements (three are those of functionals that match molecular beams, one of them RPBE), the mean absolute error was 0.41 eV (46% of the mean size) in rev-vdW-DF2, 0.50 (55%) in r²SCAN+rVV10, 0.35 (39%) in optB88-vdW and 0.16 (18%) in RPBE. On average rev-vdW-DF2 put the 7 from the gas 0.56 eV (77%) too low, the 5 splittings on the surface 0.29 eV (31%) too low and the 3 recombinations 0.28 eV (22%) too high. In rev-vdW-DF2, 29 differences between them of over 0.2 eV (0.87 on average) were 58% off, and 86% had the right sign. So rev-vdW-DF2 missed our pass mark (0.2 eV and 25%, with differences under 50% off and 85% right in sign). RPBE met it. Trends between faces are barely tested. No measured case had a halogen, a precursor or a large ligand, or was on Mo or a silicide.", "In all 26 whole reactions that were checked against tabulated enthalpies (of metal halides, carbonyls and RuO₄), all four methods put the way from the gaseous precursor to the film too far uphill, by a mean 1.6 to 1.9 eV a molecule (47% to 57% of the mean size). Their spread doesn't show this error, and how it's shared among the steps is unknown.", "A random 162 steps were searched again on PET-MAD alone, about three times as hard and from another seed. In rev-vdW-DF2 its top was over 0.1 eV lower (about 14% of a typical barrier) in 24, and that much higher in 11. Only 10 of the lower ones were converged saddles that lead to the products, and those were at most 0.5 eV lower.", "As a test of the program alone, VASP made r²SCAN+rVV10 single points on the same structures for 1099 steps of smaller fragments without spin. Its barriers differed from our DFT code's by a mean 0.004 eV (0.6% of their mean size), and by at most 0.03."], "outcome": "The top is a saddle that was converged on DFT's forces, with a negative curvature along its mode. DFT relaxations from its two sides gave the structures before and after it. Those could stop at 0.05 eV/Å, so either may be a shelf and no true minimum.", "top_above_the_reactants_eV": {"rev-vdW-DF2": 0.36, "r²SCAN+rVV10": 0.38, "optB88-vdW": 0.36, "RPBE": 0.31, "range": "0.07 eV, 20% of their mean size (0.02 eV without RPBE)"}, "top_above_the_free_molecule_eV": {"rev-vdW-DF2": -1.55, "r²SCAN+rVV10": -1.7, "optB88-vdW": -1.59, "RPBE": -0.31, "range": "1.39 eV, 108% of their mean size (0.15 eV without RPBE)", "signs": "agree"}, "reaction_energy_eV": {"rev-vdW-DF2": 0.33, "r²SCAN+rVV10": 0.24, "optB88-vdW": 0.4, "RPBE": 0.36, "range": "0.16 eV, 48% of their mean size (0.16 eV without RPBE)", "signs": "agree"}, "rates": {"about": "By transition-state theory, at kT/h over the highest in free energy of the top and the two sides, with no tunnelling, diffusion or count of equivalent paths. Where two fragments meet, a constant is per site, and is to be multiplied by both coverages. The adsorbate's atoms vibrate harmonically on a rigid slab, with imaginary modes and those under 50 cm⁻¹ raised to that, which understates the entropy of what is loosely bound.", "°C": [200, 300, 400], "forward": {"rev-vdW-DF2_zero_point_change_to_the_top_eV": -0.02, "rev-vdW-DF2_prefactor_over_the_top_at_300_°C_per_s": "1.1e+13", "log10_rate_constant_per_s": {"rev-vdW-DF2": [9.4, 10.1, 10.5], "r²SCAN+rVV10": [9.2, 9.9, 10.4], "optB88-vdW": [9.4, 10.0, 10.5], "RPBE": [9.8, 10.4, 10.9], "range": [0.6, 0.5, 0.5], "range_without_RPBE": [0.2, 0.2, 0.1]}}, "backward": {"rev-vdW-DF2_zero_point_change_to_the_top_eV": 0.0, "rev-vdW-DF2_prefactor_over_the_top_at_300_°C_per_s": "3.5e+12", "log10_rate_constant_per_s": {"rev-vdW-DF2": [12.3, 12.3, 12.4], "r²SCAN+rVV10": [11.1, 11.4, 11.6], "optB88-vdW": [13.0, 12.9, 12.9], "RPBE": [13.0, 13.0, 12.9], "range": [1.9, 1.6, 1.3], "range_without_RPBE": [1.9, 1.5, 1.3]}}, "from_the_gas": {"about": "Of an ideal gas that is trapped at every collision, and then either leaves or takes this step, on 15 sites a nm².", "collisions_per_site_and_s_at_10_Pa": [6900.0, 6200.0, 5700.0], "log10_chance_per_collision": {"rev-vdW-DF2": [0.0, 0.0, 0.0], "r²SCAN+rVV10": [0.0, 0.0, 0.0], "optB88-vdW": [0.0, 0.0, 0.0], "RPBE": [-2.8, -3.2, -3.4], "range": [2.8, 3.2, 3.4], "range_without_RPBE": [0.0, 0.0, 0.0]}}}, "in_rev-vdW-DF2": {"apart": {"Al(CH2CHCH2)Cl2*": "Al to 2 Al and 1 Ni; Cl to 1 Al (×2)", "Al(CH2CHCH2)Cl*": "Al to 2 Al and 2 Ni; C to 1 Al", "Cl*": "Cl to 1 Al and 2 Ni"}, "along_the_path": {"before": {"eV_against_the_top_on_the_structures_mesh": -0.18, "parting_Al1–Cl11_Å": 2.28, "bonded": "Al to 2 Al and 2 Ni; C to 1 Al; Cl to 1 Al (×2)"}, "top": {"eV_against_the_top_on_the_structures_mesh": 0.0, "parting_Al1–Cl11_Å": 4.14, "bonded": "Al to 2 Al and 2 Ni; C to 1 Al; Cl to 1 Al (×2)"}, "after": {"eV_against_the_top_on_the_structures_mesh": -0.06, "parting_Al1–Cl11_Å": 4.72, "bonded": "Al to 2 Al and 2 Ni; C to 1 Al; Cl to 1 Al; Cl to 1 Al and 1 Ni"}}, "at_the_top": {"bonds_to_the_slab_Å": {"Al1–Ni(s)": [2.4, 2.47], "Al1–Al(s)": [2.82, 2.84], "C2–Al(s)": [2.52], "Cl10–Al(s)": [2.7], "Cl11–Al(s)": [2.23]}, "own_bonds_Å": {"C2–C5": 1.37, "Al1–C7": 2.04, "C5–C7": 1.45, "Al1–Cl10": 2.23}, "bader_charge_e": -0.47, "bader_charges_e": {"Al1": 1.82, "C2": -0.26, "C5": -0.02, "C7": -0.58, "Cl10": -0.84, "Cl11": -0.78}, "work_function_eV": {"clean": 4.89, "with_it": 4.71}, "d_band_centre_of_the_bonded_atoms_when_clean_eV": -1.53, "largest_move_of_a_slab_atom_Å": 0.25, "wavenumbers_cm-1": "3i 33 54 59 68 76 111 121 156 168 226 258 300 385 404 534 686 721 821 932 963 972 1016 1187 1269 1366 1419 1533 2956 3013 3027 3032 3115", "structure_Å": "Al1 0.00 0.00 1.84; C2 -3.63 -0.63 2.68; H3 -4.34 -1.46 2.71; H4 -4.05 0.37 2.55; C5 -2.36 -0.79 3.17; H6 -2.04 -1.81 3.41; C7 -1.36 0.26 3.33; H8 -1.77 1.28 3.29; H9 -0.74 0.12 4.23; Cl10 1.75 -1.05 2.75; Cl11 -0.31 4.11 2.26; Al(s) 1.86 -1.14 0.05; Al(s) -1.62 1.29 -0.11; Ni(s) -0.70 -1.07 -0.20; Ni(s) 0.88 1.17 -0.15; Al(s) -3.18 -1.07 0.24; Al(s) 0.15 3.56 0.15"}}, "notes": ["No barrier was sought between the gas and its adsorbed state.", "In optB88-vdW, RPBE the top lies below the reactants or the products, so the barrier is only the rise to the higher of those."], "run_times": ["a search for a fragment's poses with the learned potential PET-MAD (75 atoms): 733 s on 16 vCPUs (AMD EPYC).", "a search for a step's saddles with the learned potential PET-MAD (75 atoms): 568 s on 16 vCPUs (AMD EPYC).", "rev-vdW-DF2 search for a saddle and its ends in our DFT code, with the learned potential PET-MAD choosing the steps, 2 runs (75 atoms): 494 to 706 s each on 16 vCPUs (AMD EPYC).", "rev-vdW-DF2 relaxation of a slab in our DFT code (64 atoms): 23 s on 16 vCPUs (AMD EPYC).", "rev-vdW-DF2 single point on a slab in our DFT code, with a search for lower electronic states, 3 runs (64 to 75 atoms): 11 to 215 s each on 16 vCPUs (AMD EPYC).", "r²SCAN+rVV10 single point on a slab in our DFT code, with a search for lower electronic states, 2 runs (64 to 75 atoms): 71 to 97 s each on 16 vCPUs (AMD EPYC).", "optB88-vdW single point on a slab in our DFT code, with a search for lower electronic states, 2 runs (64 to 75 atoms): 18 to 36 s each on 16 vCPUs (AMD EPYC).", "RPBE single point on a slab in our DFT code, with a search for lower electronic states, 2 runs (64 to 75 atoms): 17 to 37 s each on 16 vCPUs (AMD EPYC).", "searches for saddles and their ends with a learned potential, and not DFT (75 atoms): 26 s on one shared H100.", "rev-vdW-DF2 force constants of an adsorbate by finite differences in our DFT code, 2 runs (75 atoms): 374 to 455 s each on 16 vCPUs (AMD EPYC)."]}